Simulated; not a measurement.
{"series": "interstitial H beside site 99 in a stack of HfO₂/SiO₂ on Si(001), and in stacks of the same bonding, by the high-κ layer's share of Zr", "what_changes": "the high-κ layer's share of Zr", "about": "These values are gathered from the members' own records, and the series may have further members that aren't given here. A pair of members is compared in the methods that have both. The methods disagree on it if two put it in opposite orders, each by more than any stated margin, and it's otherwise too close to tell if one is within that margin. Signs are counted likewise. A percentage is null where the mean size is within the margin. Agreement between methods doesn't show that they're right.", "quantities": [{"quantity": "the formation energy of charge +1, in eV, with atoms exchanged with their elements and the Fermi level at the valence edge that each member names", "methods_and_checks": ["Plane-wave PAW DFT, with waves that fade out about a cutoff of 510 eV and end at 561, the one k-point (¼, ¼, ¼) and 0.01 eV of Gaussian smearing. The meta-GGA r²SCAN and the screened hybrid HSE06 each relaxed all the atoms, at a fixed lattice. Each cell is a periodic stack of 200 to 350 atoms or so, and a charge's images are corrected for in a model of layered dielectrics. Each charge has the lowest form that a search found near that site with the charge kept at the defect. Where a level lies outside the stack's gap, one of its charges is only metastable, and may lie several eV over a form that gives its carrier to the bands. A layer's band edges are calculated apart, in the same functional on a k-mesh, and lined up by the potential at its inner atoms. They are the bulk material's, and lack a thin layer's confinement, though a monolayer's are those of the lone sheet. A crystal's have r²SCAN's shift from spin–orbit coupling, which nothing else has, and a glass's lie in the tails of its bands. Against 10 measured levels of dangling bonds at Si and SiC under SiO₂, HSE06 was 0.58 eV off on average (28% of the gap). That failed our check, as it did no better between like cases than predicting no change. On Si its +1/0 levels were on average 0.31 eV too low (28%), and its 0/−1 levels 0.13 eV too high (12%). On SiC those of a C adatom over a second-layer C, which may not be the measured centre, were 2.01 eV too high (62%). Against 46 measured levels of main-group defects in bulk crystals, placed in the middle of such stacks' channels, HSE06 gave a value for 43, and was 0.13 eV off on average (7% of the gap). That missed our marks, but beat predicting no change between like cases. Against 24 measured levels of transition metals placed likewise, HSE06 was 0.18 eV off on average (13% of the gap). That passed our check. Against 9 measured levels in insulators, which are less surely assigned, HSE06 gave a value for 7, and was 0.54 eV off on average (8% of the insulator's calculated gap), mostly too low. That missed our marks, but beat predicting no change between like cases. Against 36 measured valence offsets at insulators, HSE06 was 0.73 eV off on average (36% of their size), mostly too low. That missed our marks, but beat predicting no change between like cases. HSE06's isotropic hyperfine couplings were a median of 22% from 9 measured ones. That missed our marks, but beat predicting no change between like cases."], "members": [{"member": "0%: interstitial H, 0.9 Å into the Si from interface 1, the upper (001) face of Si under SiO₂ (started beside O99), from the valence edge of Si", "note": "In HSE06's charge 0 and −1 the defect's rebonding has left Si88 short of a bond, about 5 Å away and 1.9 Å into the Si from interface 1, the upper (001) face of Si under SiO₂. In charge 0 an unpaired electron is centred there. A carrier on such an atom counts as staying at the defect, but the place given and the model of the images don't follow it there. "}, {"member": "48%: interstitial H, 0.9 Å into the Si from interface 1, the upper (001) face of Si under SiO₂ (started beside O99), from the valence edge of Si", "note": "In HSE06's charge 0 the defect's rebonding has left Si87 short of a bond, about 5 Å away and 1.8 Å into the Si from interface 1, the upper (001) face of Si under SiO₂. In charge 0 an unpaired electron is centred there. A carrier on such an atom counts as staying at the defect, but the place given and the model of the images don't follow it there. A cell of twice the area moves HSE06's energy of charge −1 by -0.19 eV, so the values aren't converged to better than that.", "HSE06": 0.52, "HISS": 0.34, "r²SCAN": 0.72}, {"member": "100%: interstitial H, 0.9 Å into the Si from interface 1, the upper (001) face of Si under SiO₂ (started beside O99), from the valence edge of Si", "note": "In HSE06's charge 0 the defect's rebonding has left Si87 short of a bond, about 5 Å away and 1.8 Å into the Si from interface 1, the upper (001) face of Si under SiO₂. In charge 0 an unpaired electron is centred there. A carrier on such an atom counts as staying at the defect, but the place given and the model of the images don't follow it there. ", "HSE06": 0.51, "HISS": 0.32, "r²SCAN": 0.72}]}, {"quantity": "the formation energy of charge 0, in eV, with atoms exchanged with their elements", "methods_and_checks": ["Plane-wave PAW DFT, with waves that fade out about a cutoff of 510 eV and end at 561, the one k-point (¼, ¼, ¼) and 0.01 eV of Gaussian smearing. The meta-GGA r²SCAN and the screened hybrid HSE06 each relaxed all the atoms, at a fixed lattice. Each cell is a periodic stack of 200 to 350 atoms or so, and a charge's images are corrected for in a model of layered dielectrics. Each charge has the lowest form that a search found near that site with the charge kept at the defect. Where a level lies outside the stack's gap, one of its charges is only metastable, and may lie several eV over a form that gives its carrier to the bands. A layer's band edges are calculated apart, in the same functional on a k-mesh, and lined up by the potential at its inner atoms. They are the bulk material's, and lack a thin layer's confinement, though a monolayer's are those of the lone sheet. A crystal's have r²SCAN's shift from spin–orbit coupling, which nothing else has, and a glass's lie in the tails of its bands. Against 10 measured levels of dangling bonds at Si and SiC under SiO₂, HSE06 was 0.58 eV off on average (28% of the gap). That failed our check, as it did no better between like cases than predicting no change. On Si its +1/0 levels were on average 0.31 eV too low (28%), and its 0/−1 levels 0.13 eV too high (12%). On SiC those of a C adatom over a second-layer C, which may not be the measured centre, were 2.01 eV too high (62%). Against 46 measured levels of main-group defects in bulk crystals, placed in the middle of such stacks' channels, HSE06 gave a value for 43, and was 0.13 eV off on average (7% of the gap). That missed our marks, but beat predicting no change between like cases. Against 24 measured levels of transition metals placed likewise, HSE06 was 0.18 eV off on average (13% of the gap). That passed our check. Against 9 measured levels in insulators, which are less surely assigned, HSE06 gave a value for 7, and was 0.54 eV off on average (8% of the insulator's calculated gap), mostly too low. That missed our marks, but beat predicting no change between like cases. Against 36 measured valence offsets at insulators, HSE06 was 0.73 eV off on average (36% of their size), mostly too low. That missed our marks, but beat predicting no change between like cases. HSE06's isotropic hyperfine couplings were a median of 22% from 9 measured ones. That missed our marks, but beat predicting no change between like cases."], "members": [{"member": "0%: interstitial H, 1.4 Å into the amorphous SiO₂ from interface 1, the upper (001) face of Si under SiO₂ (started beside O99), from the valence edge of Si", "note": "In HSE06's charge 0 and −1 the defect's rebonding has left Si88 short of a bond, about 5 Å away and 1.9 Å into the Si from interface 1, the upper (001) face of Si under SiO₂. In charge 0 an unpaired electron is centred there. A carrier on such an atom counts as staying at the defect, but the place given and the model of the images don't follow it there. "}, {"member": "48%: interstitial H, 0.7 Å into the amorphous SiO₂ from interface 1, the upper (001) face of Si under SiO₂ (started beside O99), from the valence edge of Si", "note": "In HSE06's charge 0 the defect's rebonding has left Si87 short of a bond, about 5 Å away and 1.8 Å into the Si from interface 1, the upper (001) face of Si under SiO₂. In charge 0 an unpaired electron is centred there. A carrier on such an atom counts as staying at the defect, but the place given and the model of the images don't follow it there. A cell of twice the area moves HSE06's energy of charge −1 by -0.19 eV, so the values aren't converged to better than that.", "HSE06": 1.31, "HISS": 1.25, "r²SCAN": 1.23}, {"member": "100%: interstitial H, 0.7 Å into the amorphous SiO₂ from interface 1, the upper (001) face of Si under SiO₂ (started beside O99), from the valence edge of Si", "note": "In HSE06's charge 0 the defect's rebonding has left Si87 short of a bond, about 5 Å away and 1.8 Å into the Si from interface 1, the upper (001) face of Si under SiO₂. In charge 0 an unpaired electron is centred there. A carrier on such an atom counts as staying at the defect, but the place given and the model of the images don't follow it there. ", "HSE06": 1.29, "HISS": 1.23, "r²SCAN": 1.22}]}, {"quantity": "the formation energy of charge −1, in eV, with atoms exchanged with their elements and the Fermi level at the valence edge that each member names", "methods_and_checks": ["Plane-wave PAW DFT, with waves that fade out about a cutoff of 510 eV and end at 561, the one k-point (¼, ¼, ¼) and 0.01 eV of Gaussian smearing. The meta-GGA r²SCAN and the screened hybrid HSE06 each relaxed all the atoms, at a fixed lattice. Each cell is a periodic stack of 200 to 350 atoms or so, and a charge's images are corrected for in a model of layered dielectrics. Each charge has the lowest form that a search found near that site with the charge kept at the defect. Where a level lies outside the stack's gap, one of its charges is only metastable, and may lie several eV over a form that gives its carrier to the bands. A layer's band edges are calculated apart, in the same functional on a k-mesh, and lined up by the potential at its inner atoms. They are the bulk material's, and lack a thin layer's confinement, though a monolayer's are those of the lone sheet. A crystal's have r²SCAN's shift from spin–orbit coupling, which nothing else has, and a glass's lie in the tails of its bands. Against 10 measured levels of dangling bonds at Si and SiC under SiO₂, HSE06 was 0.58 eV off on average (28% of the gap). That failed our check, as it did no better between like cases than predicting no change. On Si its +1/0 levels were on average 0.31 eV too low (28%), and its 0/−1 levels 0.13 eV too high (12%). On SiC those of a C adatom over a second-layer C, which may not be the measured centre, were 2.01 eV too high (62%). Against 46 measured levels of main-group defects in bulk crystals, placed in the middle of such stacks' channels, HSE06 gave a value for 43, and was 0.13 eV off on average (7% of the gap). That missed our marks, but beat predicting no change between like cases. Against 24 measured levels of transition metals placed likewise, HSE06 was 0.18 eV off on average (13% of the gap). That passed our check. Against 9 measured levels in insulators, which are less surely assigned, HSE06 gave a value for 7, and was 0.54 eV off on average (8% of the insulator's calculated gap), mostly too low. That missed our marks, but beat predicting no change between like cases. Against 36 measured valence offsets at insulators, HSE06 was 0.73 eV off on average (36% of their size), mostly too low. That missed our marks, but beat predicting no change between like cases. HSE06's isotropic hyperfine couplings were a median of 22% from 9 measured ones. That missed our marks, but beat predicting no change between like cases."], "members": [{"member": "0%: interstitial H, 1.4 Å into the amorphous SiO₂ from interface 1, the upper (001) face of Si under SiO₂ (started beside O99), from the valence edge of Si", "note": "In HSE06's charge 0 and −1 the defect's rebonding has left Si88 short of a bond, about 5 Å away and 1.9 Å into the Si from interface 1, the upper (001) face of Si under SiO₂. In charge 0 an unpaired electron is centred there. A carrier on such an atom counts as staying at the defect, but the place given and the model of the images don't follow it there. "}, {"member": "48%: interstitial H, 2.3 Å into the amorphous SiO₂ from interface 1, the upper (001) face of Si under SiO₂ (started beside O99), from the valence edge of Si", "note": "In HSE06's charge 0 the defect's rebonding has left Si87 short of a bond, about 5 Å away and 1.8 Å into the Si from interface 1, the upper (001) face of Si under SiO₂. In charge 0 an unpaired electron is centred there. A carrier on such an atom counts as staying at the defect, but the place given and the model of the images don't follow it there. A cell of twice the area moves HSE06's energy of charge −1 by -0.19 eV, so the values aren't converged to better than that.", "HSE06": 2.0}, {"member": "100%: interstitial H, 2.7 Å into the amorphous SiO₂ from interface 2, the first interface of SiO₂ with ZrO₂ (started beside O99), from the valence edge of Si", "note": "In HSE06's charge 0 the defect's rebonding has left Si87 short of a bond, about 5 Å away and 1.8 Å into the Si from interface 1, the upper (001) face of Si under SiO₂. In charge 0 an unpaired electron is centred there. A carrier on such an atom counts as staying at the defect, but the place given and the model of the images don't follow it there. ", "HSE06": 0.77, "HISS": 0.89, "r²SCAN": 0.48}]}, {"quantity": "the level +1/0, in eV over the valence edge that each member names", "methods_and_checks": ["Plane-wave PAW DFT, with waves that fade out about a cutoff of 510 eV and end at 561, the one k-point (¼, ¼, ¼) and 0.01 eV of Gaussian smearing. The meta-GGA r²SCAN and the screened hybrid HSE06 each relaxed all the atoms, at a fixed lattice. Each cell is a periodic stack of 200 to 350 atoms or so, and a charge's images are corrected for in a model of layered dielectrics. Each charge has the lowest form that a search found near that site with the charge kept at the defect. Where a level lies outside the stack's gap, one of its charges is only metastable, and may lie several eV over a form that gives its carrier to the bands. A layer's band edges are calculated apart, in the same functional on a k-mesh, and lined up by the potential at its inner atoms. They are the bulk material's, and lack a thin layer's confinement, though a monolayer's are those of the lone sheet. A crystal's have r²SCAN's shift from spin–orbit coupling, which nothing else has, and a glass's lie in the tails of its bands. Against 10 measured levels of dangling bonds at Si and SiC under SiO₂, HSE06 was 0.58 eV off on average (28% of the gap). That failed our check, as it did no better between like cases than predicting no change. On Si its +1/0 levels were on average 0.31 eV too low (28%), and its 0/−1 levels 0.13 eV too high (12%). On SiC those of a C adatom over a second-layer C, which may not be the measured centre, were 2.01 eV too high (62%). Against 46 measured levels of main-group defects in bulk crystals, placed in the middle of such stacks' channels, HSE06 gave a value for 43, and was 0.13 eV off on average (7% of the gap). That missed our marks, but beat predicting no change between like cases. Against 24 measured levels of transition metals placed likewise, HSE06 was 0.18 eV off on average (13% of the gap). That passed our check. Against 9 measured levels in insulators, which are less surely assigned, HSE06 gave a value for 7, and was 0.54 eV off on average (8% of the insulator's calculated gap), mostly too low. That missed our marks, but beat predicting no change between like cases. Against 36 measured valence offsets at insulators, HSE06 was 0.73 eV off on average (36% of their size), mostly too low. That missed our marks, but beat predicting no change between like cases. HSE06's isotropic hyperfine couplings were a median of 22% from 9 measured ones. That missed our marks, but beat predicting no change between like cases."], "members": [{"member": "0%: interstitial H, in charge +1, 0.9 Å into the Si from interface 1, the upper (001) face of Si under SiO₂; in charge 0, 1.4 Å into the amorphous SiO₂ from interface 1, the upper (001) face of Si under SiO₂ (started beside O99), from the valence edge of Si", "note": "In HSE06's charge 0 and −1 the defect's rebonding has left Si88 short of a bond, about 5 Å away and 1.9 Å into the Si from interface 1, the upper (001) face of Si under SiO₂. In charge 0 an unpaired electron is centred there. A carrier on such an atom counts as staying at the defect, but the place given and the model of the images don't follow it there. "}, {"member": "48%: interstitial H, in charge +1, 0.9 Å into the Si from interface 1, the upper (001) face of Si under SiO₂; in charge 0, 0.7 Å into the amorphous SiO₂ from interface 1, the upper (001) face of Si under SiO₂ (started beside O99), from the valence edge of Si", "note": "In HSE06 these two charges are never the lowest together. In HSE06's charge 0 the defect's rebonding has left Si87 short of a bond, about 5 Å away and 1.8 Å into the Si from interface 1, the upper (001) face of Si under SiO₂. In charge 0 an unpaired electron is centred there. A carrier on such an atom counts as staying at the defect, but the place given and the model of the images don't follow it there. A cell of twice the area moves HSE06's energy of charge −1 by -0.19 eV, so the values aren't converged to better than that.", "HSE06": 0.79, "TASK": 0.83, "r²SCAN": 0.51}, {"member": "100%: interstitial H, in charge +1, 0.9 Å into the Si from interface 1, the upper (001) face of Si under SiO₂; in charge 0, 0.7 Å into the amorphous SiO₂ from interface 1, the upper (001) face of Si under SiO₂ (started beside O99), from the valence edge of Si", "note": "In HSE06 these two charges are never the lowest together. In HSE06's charge 0 the defect's rebonding has left Si87 short of a bond, about 5 Å away and 1.8 Å into the Si from interface 1, the upper (001) face of Si under SiO₂. In charge 0 an unpaired electron is centred there. A carrier on such an atom counts as staying at the defect, but the place given and the model of the images don't follow it there. ", "HSE06": 0.78, "TASK": 0.82, "r²SCAN": 0.5}]}, {"quantity": "the level 0/−1, in eV over the valence edge that each member names", "methods_and_checks": ["Plane-wave PAW DFT, with waves that fade out about a cutoff of 510 eV and end at 561, the one k-point (¼, ¼, ¼) and 0.01 eV of Gaussian smearing. The meta-GGA r²SCAN and the screened hybrid HSE06 each relaxed all the atoms, at a fixed lattice. Each cell is a periodic stack of 200 to 350 atoms or so, and a charge's images are corrected for in a model of layered dielectrics. Each charge has the lowest form that a search found near that site with the charge kept at the defect. Where a level lies outside the stack's gap, one of its charges is only metastable, and may lie several eV over a form that gives its carrier to the bands. A layer's band edges are calculated apart, in the same functional on a k-mesh, and lined up by the potential at its inner atoms. They are the bulk material's, and lack a thin layer's confinement, though a monolayer's are those of the lone sheet. A crystal's have r²SCAN's shift from spin–orbit coupling, which nothing else has, and a glass's lie in the tails of its bands. Against 10 measured levels of dangling bonds at Si and SiC under SiO₂, HSE06 was 0.58 eV off on average (28% of the gap). That failed our check, as it did no better between like cases than predicting no change. On Si its +1/0 levels were on average 0.31 eV too low (28%), and its 0/−1 levels 0.13 eV too high (12%). On SiC those of a C adatom over a second-layer C, which may not be the measured centre, were 2.01 eV too high (62%). Against 46 measured levels of main-group defects in bulk crystals, placed in the middle of such stacks' channels, HSE06 gave a value for 43, and was 0.13 eV off on average (7% of the gap). That missed our marks, but beat predicting no change between like cases. Against 24 measured levels of transition metals placed likewise, HSE06 was 0.18 eV off on average (13% of the gap). That passed our check. Against 9 measured levels in insulators, which are less surely assigned, HSE06 gave a value for 7, and was 0.54 eV off on average (8% of the insulator's calculated gap), mostly too low. That missed our marks, but beat predicting no change between like cases. Against 36 measured valence offsets at insulators, HSE06 was 0.73 eV off on average (36% of their size), mostly too low. That missed our marks, but beat predicting no change between like cases. HSE06's isotropic hyperfine couplings were a median of 22% from 9 measured ones. That missed our marks, but beat predicting no change between like cases."], "members": [{"member": "0%: interstitial H, in charge 0, 1.4 Å into the amorphous SiO₂ from interface 1, the upper (001) face of Si under SiO₂; in charge −1, 1.4 Å into the amorphous SiO₂ from interface 1, the upper (001) face of Si under SiO₂ (started beside O99), from the valence edge of Si", "note": "In HSE06's charge 0 and −1 the defect's rebonding has left Si88 short of a bond, about 5 Å away and 1.9 Å into the Si from interface 1, the upper (001) face of Si under SiO₂. In charge 0 an unpaired electron is centred there. A carrier on such an atom counts as staying at the defect, but the place given and the model of the images don't follow it there. "}, {"member": "48%: interstitial H, in charge 0, 0.7 Å into the amorphous SiO₂ from interface 1, the upper (001) face of Si under SiO₂; in charge −1, 2.3 Å into the amorphous SiO₂ from interface 1, the upper (001) face of Si under SiO₂ (started beside O99), from the valence edge of Si", "note": "In HSE06 these two charges are never the lowest together. In HSE06's charge 0 the defect's rebonding has left Si87 short of a bond, about 5 Å away and 1.8 Å into the Si from interface 1, the upper (001) face of Si under SiO₂. In charge 0 an unpaired electron is centred there. A carrier on such an atom counts as staying at the defect, but the place given and the model of the images don't follow it there. A cell of twice the area moves HSE06's energy of charge −1 by -0.19 eV, so the values aren't converged to better than that."}, {"member": "100%: interstitial H, in charge 0, 0.7 Å into the amorphous SiO₂ from interface 1, the upper (001) face of Si under SiO₂; in charge −1, 2.7 Å into the amorphous SiO₂ from interface 2, the first interface of SiO₂ with ZrO₂ (started beside O99), from the valence edge of Si", "note": "In HSE06 these two charges are never the lowest together. In HSE06's charge 0 the defect's rebonding has left Si87 short of a bond, about 5 Å away and 1.8 Å into the Si from interface 1, the upper (001) face of Si under SiO₂. In charge 0 an unpaired electron is centred there. A carrier on such an atom counts as staying at the defect, but the place given and the model of the images don't follow it there. ", "HSE06": -0.52, "HISS": -0.34, "TASK": -1.33}]}, {"quantity": "the level +1/−1, in eV over the valence edge that each member names", "methods_and_checks": ["Plane-wave PAW DFT, with waves that fade out about a cutoff of 510 eV and end at 561, the one k-point (¼, ¼, ¼) and 0.01 eV of Gaussian smearing. The meta-GGA r²SCAN and the screened hybrid HSE06 each relaxed all the atoms, at a fixed lattice. Each cell is a periodic stack of 200 to 350 atoms or so, and a charge's images are corrected for in a model of layered dielectrics. Each charge has the lowest form that a search found near that site with the charge kept at the defect. Where a level lies outside the stack's gap, one of its charges is only metastable, and may lie several eV over a form that gives its carrier to the bands. A layer's band edges are calculated apart, in the same functional on a k-mesh, and lined up by the potential at its inner atoms. They are the bulk material's, and lack a thin layer's confinement, though a monolayer's are those of the lone sheet. A crystal's have r²SCAN's shift from spin–orbit coupling, which nothing else has, and a glass's lie in the tails of its bands. Against 10 measured levels of dangling bonds at Si and SiC under SiO₂, HSE06 was 0.58 eV off on average (28% of the gap). That failed our check, as it did no better between like cases than predicting no change. On Si its +1/0 levels were on average 0.31 eV too low (28%), and its 0/−1 levels 0.13 eV too high (12%). On SiC those of a C adatom over a second-layer C, which may not be the measured centre, were 2.01 eV too high (62%). Against 46 measured levels of main-group defects in bulk crystals, placed in the middle of such stacks' channels, HSE06 gave a value for 43, and was 0.13 eV off on average (7% of the gap). That missed our marks, but beat predicting no change between like cases. Against 24 measured levels of transition metals placed likewise, HSE06 was 0.18 eV off on average (13% of the gap). That passed our check. Against 9 measured levels in insulators, which are less surely assigned, HSE06 gave a value for 7, and was 0.54 eV off on average (8% of the insulator's calculated gap), mostly too low. That missed our marks, but beat predicting no change between like cases. Against 36 measured valence offsets at insulators, HSE06 was 0.73 eV off on average (36% of their size), mostly too low. That missed our marks, but beat predicting no change between like cases. HSE06's isotropic hyperfine couplings were a median of 22% from 9 measured ones. That missed our marks, but beat predicting no change between like cases."], "members": [{"member": "48%: interstitial H, in charge +1, 0.9 Å into the Si from interface 1, the upper (001) face of Si under SiO₂; in charge −1, 2.3 Å into the amorphous SiO₂ from interface 1, the upper (001) face of Si under SiO₂ (started beside O99), from the valence edge of Si", "note": "In HSE06's charge 0 the defect's rebonding has left Si87 short of a bond, about 5 Å away and 1.8 Å into the Si from interface 1, the upper (001) face of Si under SiO₂. In charge 0 an unpaired electron is centred there. A carrier on such an atom counts as staying at the defect, but the place given and the model of the images don't follow it there. A cell of twice the area moves HSE06's energy of charge −1 by -0.19 eV, so the values aren't converged to better than that."}, {"member": "100%: interstitial H, in charge +1, 0.9 Å into the Si from interface 1, the upper (001) face of Si under SiO₂; in charge −1, 2.7 Å into the amorphous SiO₂ from interface 2, the first interface of SiO₂ with ZrO₂ (started beside O99), from the valence edge of Si", "note": "In HSE06's charge 0 the defect's rebonding has left Si87 short of a bond, about 5 Å away and 1.8 Å into the Si from interface 1, the upper (001) face of Si under SiO₂. In charge 0 an unpaired electron is centred there. A carrier on such an atom counts as staying at the defect, but the place given and the model of the images don't follow it there. ", "HSE06": 0.13, "HISS": 0.28, "TASK": -0.26, "r²SCAN": -0.12}]}]}